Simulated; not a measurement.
{"material": "amorphous Al₀.₆Zn₀.₄O₁.₃ on 4H-SiC", "family": "amorphous insulators on GaN and silicon carbide", "design": {"channel": "4H-SiC", "host": "Al", "guest": "Zn", "share": 0.4, "nitrogen": 0}, "what": "one periodic stack of amorphous Al₀.₆Zn₀.₄O₁.₃ and 4H-SiC(0001), with two interfaces", "formula": "Al32Zn21C120H24O81Si120", "method": "Quenched from the melt with the learned potential PET-MAD, and partly relaxed in r²SCAN with the channel's inner planes held. The barriers use this stack's line-up, HSE06 edges for the channel, and dielectric-dependent PBE0 edges for the vibrating glass. The channel is two mirrored halves, whose backs are capped with hydrogen and face each other across a gap.", "check_against_measurements": {"summary": "Barriers for holes were compared with 18 photoemission values from three groups, mostly of simple oxides on GaN. A change of insulator within one group's values was 0.63 eV off, against 1.03 eV for predicting no change, but among the metal oxides alone it was hardly better than predicting no change. Barriers for electrons failed the same check (1.6 eV off, no better than no change), and oxynitrides, the interface's own dipole and the other properties are unchecked.", "properties": {"barrier for holes": {"bar": "missed, with an error in a change of 0.63 eV, where 0.5 was allowed and predicting no change gives 1.03", "least_change_taken_as_resolved": "0.65 eV"}}, "failed": {"barrier for electrons": "an error in a change of 1.63 eV, against a bar of 0.50 and 1.60 for predicting no change"}}, "known_limit": "Against 12 measured cases on GaN and SiC, ten of this method's conduction edges were within about 0.8 eV, as often high as low. MgO's was about 3 eV too low, and that of an oxide of Al and Ti 1.5 eV too high. So a change in the barrier for electrons between insulators was no better than predicting none.", "caveats": ["By our own rule, a cell is partly crystallised if its cations' strongest Bragg peak is over half a perfect crystal's. Glassy ones have 0.15 to 0.4 of it, and some lie between.", "The hybrid's gaps of these glasses can miss those of real films by about 2 eV either way. Silica's is 9.9 eV against a measured 8.9 (Afanas'ev and Stesmans, 2000), and MgO's barriers on GaN are 2.3 eV for holes and 0.1 for electrons, against a measured 1.2 and 2.8 (Supardan and colleagues, 2019)."], "against_photoemission": "This very pair wasn't compared. In the check's Al₂O₃ on 4H-SiC, the insulator's conduction edge over the channel's valence edge is 0.82 eV below one group's measured value, and the barrier for holes is 0.71 eV above one group's measured value. This design may miss by another amount.", "quench_ps": 14.7, "partly_crystallised": false, "strongest_bragg_peak_of_the_cations": 0.187, "barriers_ev": {"electrons": 0.139, "holes": 2.39}, "r2scan_gap_at_one_k_point_ev": 2.39, "largest_force_left_ev_angstrom": 0.067, "structure_from_learned_potential": {"lattice_angstrom": [[9.228, 5.328, 0.0], [-9.228, 5.328, 0.0], [0.0, 0.0, 46.894]], "sites_fractional": [["Si", 0.9969, 0.4994, 0.5847], ["Si", 0.166, 0.8404, 0.5849], ["Si", 0.9979, 0.005, 0.5849], ["Si", 0.1688, 0.3376, 0.5857], ["Si", 0.3319, 0.6702, 0.5846], ["Si", 0.335, 0.1739, 0.5854], ["Si", 0.5023, 0.5067, 0.5856], ["Si", 0.6603, 0.8322, 0.5823], ["Si", 0.5001, 0.0036, 0.584], ["Si", 0.6652, 0.3365, 0.5838], ["Si", 0.8303, 0.6722, 0.5843], ["Si", 0.8314, 0.1641, 0.5856], ["C", 0.1633, 0.6691, 0.5722], ["C", 0.3331, 0.005, 0.5716], ["C", 0.1663, 0.1698, 0.5717], ["C", 0.3346, 0.504, 0.5716], ["C", 0.4961, 0.8358, 0.5702], ["C", 0.4999, 0.3385, 0.5715], ["C", 0.6654, 0.6682, 0.5701], ["C", 0.8306, 0.9998, 0.5709], ["C", 0.6678, 0.1701, 0.5712], ["C", 0.8331, 0.5044, 0.5716], ["C", 0.9986, 0.8376, 0.5715], ["C", 0.9989, 0.3339, 0.5721], ["Si", 0.1659, 0.6669, 0.5311], ["Si", 0.3331, 0.0009, 0.531], ["Si", 0.1667, 0.1672, 0.5312], ["Si", 0.3337, 0.5006, 0.5312], ["Si", 0.499, 0.8335, 0.5303], ["Si", 0.4995, 0.3342, 0.531], ["Si", 0.6662, 0.6664, 0.5303], ["Si", 0.8332, 0.0002, 0.5307], ["Si", 0.6671, 0.1672, 0.5309], ["Si", 0.8334, 0.5008, 0.5308], ["Si", 0.9997, 0.8342, 0.5309], ["Si", 0.9998, 0.3333, 0.5313], ["C", 0.1667, 0.5, 0.5174], ["C", 0.3333, 0.8333, 0.5174], ["C", 0.1667, 1.0, 0.5174], ["C", 0.3333, 0.3333, 0.5174], ["C", 0.5, 0.6667, 0.5174], ["C", 0.5, 0.1667, 0.5174], ["C", 0.6667, 0.5, 0.5174], ["C", 0.8333, 0.8333, 0.5174], ["C", 0.6667, 1.0, 0.5174], ["C", 0.8333, 0.3333, 0.5174], ["C", 0.0, 0.6667, 0.5174], ["C", 0.0, 0.1667, 0.5174], ["Si", 0.1667, 0.5, 0.477], ["Si", 0.3333, 0.8333, 0.477], ["Si", 0.1667, 1.0, 0.477], ["Si", 0.3333, 0.3333, 0.477], ["Si", 0.5, 0.6667, 0.477], ["Si", 0.5, 0.1667, 0.477], ["Si", 0.6667, 0.5, 0.477], ["Si", 0.8333, 0.8333, 0.477], ["Si", 0.6667, 1.0, 0.477], ["Si", 0.8333, 0.3333, 0.477], ["Si", 0.0, 0.6667, 0.477], ["Si", 0.0, 0.1667, 0.477], ["C", 0.1667, 0.6667, 0.4636], ["C", 0.3333, 0.0, 0.4636], ["C", 0.1667, 0.1667, 0.4636], ["C", 0.3333, 0.5, 0.4636], ["C", 0.5, 0.8333, 0.4636], ["C", 0.5, 0.3333, 0.4636], ["C", 0.6667, 0.6667, 0.4636], ["C", 0.8333, 0.0, 0.4636], ["C", 0.6667, 0.1667, 0.4636], ["C", 0.8333, 0.5, 0.4636], ["C", 0.0, 0.8333, 0.4636], ["C", 0.0, 0.3333, 0.4636], ["Si", 0.1667, 0.6667, 0.4233], ["Si", 0.3333, 0.0, 0.4233], ["Si", 0.1667, 0.1667, 0.4233], ["Si", 0.3333, 0.5, 0.4233], ["Si", 0.5, 0.8333, 0.4233], ["Si", 0.5, 0.3333, 0.4233], ["Si", 0.6667, 0.6667, 0.4233], ["Si", 0.8333, 0.0, 0.4233], ["Si", 0.6667, 0.1667, 0.4233], ["Si", 0.8333, 0.5, 0.4233], ["Si", 0.0, 0.8333, 0.4233], ["Si", 0.0, 0.3333, 0.4233], ["C", 1.0, 0.5, 0.41], ["C", 0.1667, 0.8333, 0.41], ["C", 0.0, 0.0, 0.41], ["C", 0.1667, 0.3333, 0.41], ["C", 0.3333, 0.6667, 0.41], ["C", 0.3333, 0.1667, 0.41], ["C", 0.5, 0.5, 0.41], ["C", 0.6667, 0.8333, 0.41], ["C", 0.5, 1.0, 0.41], ["C", 0.6667, 0.3333, 0.41], ["C", 0.8333, 0.6667, 0.41], ["C", 0.8333, 0.1667, 0.41], ["Si", 1.0, 0.5, 0.3696], ["Si", 0.1667, 0.8333, 0.3696], ["Si", 0.0, 0.0, 0.3696], ["Si", 0.1667, 0.3333, 0.3696], ["Si", 0.3333, 0.6667, 0.3696], ["Si", 0.3333, 0.1667, 0.3696], ["Si", 0.5, 0.5, 0.3696], ["Si", 0.6667, 0.8333, 0.3696], ["Si", 0.5, 1.0, 0.3696], ["Si", 0.6667, 0.3333, 0.3696], ["Si", 0.8333, 0.6667, 0.3696], ["Si", 0.8333, 0.1667, 0.3696], ["C", 0.1667, 0.6667, 0.3562], ["C", 0.3333, 0.0, 0.3562], ["C", 0.1667, 0.1667, 0.3562], ["C", 0.3333, 0.5, 0.3562], ["C", 0.5, 0.8333, 0.3562], ["C", 0.5, 0.3333, 0.3562], ["C", 0.6667, 0.6667, 0.3562], ["C", 0.8333, 0.0, 0.3562], ["C", 0.6667, 0.1667, 0.3562], ["C", 0.8333, 0.5, 0.3562], ["C", 0.0, 0.8333, 0.3562], ["C", 0.0, 0.3333, 0.3562], ["H", 0.1667, 0.6667, 0.3333], ["H", 0.3333, 0.0, 0.3333], ["H", 0.1667, 0.1667, 0.3333], ["H", 0.3333, 0.5, 0.3333], ["H", 0.5, 0.8333, 0.3333], ["H", 0.5, 0.3333, 0.3333], ["H", 0.6667, 0.6667, 0.3333], ["H", 0.8333, 0.0, 0.3333], ["H", 0.6667, 0.1667, 0.3333], ["H", 0.8333, 0.5, 0.3333], ["H", 0.0, 0.8333, 0.3333], ["H", 0.0, 0.3333, 0.3333], ["Si", 0.0003, 0.4999, 0.9996], ["Si", 0.1714, 0.8377, 0.0011], ["Si", 0.0024, 0.0027, 0.0019], ["Si", 0.1731, 0.3324, 0.9992], ["Si", 0.3334, 0.6658, 0.9981], ["Si", 0.3329, 0.1657, 0.0016], ["Si", 0.5032, 0.5048, 0.999], ["Si", 0.6718, 0.8362, 0.0002], ["Si", 0.4976, 0.0031, 0.9985], ["Si", 0.6683, 0.3338, 0.9991], ["Si", 0.8361, 0.6673, 0.0011], ["Si", 0.8333, 0.168, 0.0012], ["C", 0.1667, 0.6666, 0.0127], ["C", 0.3351, 0.0013, 0.0148], ["C", 0.1677, 0.1677, 0.0147], ["C", 0.3354, 0.5008, 0.0127], ["C", 0.5019, 0.8351, 0.0114], ["C", 0.5022, 0.3361, 0.0122], ["C", 0.6695, 0.6689, 0.0137], ["C", 0.8347, 0.0025, 0.0139], ["C", 0.6667, 0.1672, 0.0132], ["C", 0.8349, 0.5002, 0.0135], ["C", 0.0018, 0.8348, 0.0136], ["C", 0.0038, 0.3345, 0.0123], ["Si", 0.1666, 0.6663, 0.0534], ["Si", 0.3339, 0.0001, 0.0542], ["Si", 0.1669, 0.1672, 0.0543], ["Si", 0.3337, 0.5001, 0.0532], ["Si", 0.5001, 0.8336, 0.0528], ["Si", 0.5007, 0.3342, 0.0532], ["Si", 0.6667, 0.6668, 0.0538], ["Si", 0.8331, 0.0004, 0.0542], ["Si", 0.6662, 0.1665, 0.0536], ["Si", 0.8336, 0.4999, 0.0537], ["Si", 0.0004, 0.8335, 0.054], ["Si", 0.001, 0.3339, 0.0534], ["C", 0.1667, 0.5, 0.067], ["C", 0.3333, 0.8333, 0.067], ["C", 0.1667, 1.0, 0.067], ["C", 0.3333, 0.3333, 0.067], ["C", 0.5, 0.6667, 0.067], ["C", 0.5, 0.1667, 0.067], ["C", 0.6667, 0.5, 0.067], ["C", 0.8333, 0.8333, 0.067], ["C", 0.6667, 1.0, 0.067], ["C", 0.8333, 0.3333, 0.067], ["C", 0.0, 0.6667, 0.067], ["C", 0.0, 0.1667, 0.067], ["Si", 0.1667, 0.5, 0.1074], ["Si", 0.3333, 0.8333, 0.1074], ["Si", 0.1667, 1.0, 0.1074], ["Si", 0.3333, 0.3333, 0.1074], ["Si", 0.5, 0.6667, 0.1074], ["Si", 0.5, 0.1667, 0.1074], ["Si", 0.6667, 0.5, 0.1074], ["Si", 0.8333, 0.8333, 0.1074], ["Si", 0.6667, 1.0, 0.1074], ["Si", 0.8333, 0.3333, 0.1074], ["Si", 0.0, 0.6667, 0.1074], ["Si", 0.0, 0.1667, 0.1074], ["C", 0.1667, 0.6667, 0.1208], ["C", 0.3333, 0.0, 0.1208], ["C", 0.1667, 0.1667, 0.1208], ["C", 0.3333, 0.5, 0.1208], ["C", 0.5, 0.8333, 0.1208], ["C", 0.5, 0.3333, 0.1208], ["C", 0.6667, 0.6667, 0.1208], ["C", 0.8333, 0.0, 0.1208], ["C", 0.6667, 0.1667, 0.1208], ["C", 0.8333, 0.5, 0.1208], ["C", 0.0, 0.8333, 0.1208], ["C", 0.0, 0.3333, 0.1208], ["Si", 0.1667, 0.6667, 0.1611], ["Si", 0.3333, 0.0, 0.1611], ["Si", 0.1667, 0.1667, 0.1611], ["Si", 0.3333, 0.5, 0.1611], ["Si", 0.5, 0.8333, 0.1611], ["Si", 0.5, 0.3333, 0.1611], ["Si", 0.6667, 0.6667, 0.1611], ["Si", 0.8333, 0.0, 0.1611], ["Si", 0.6667, 0.1667, 0.1611], ["Si", 0.8333, 0.5, 0.1611], ["Si", 0.0, 0.8333, 0.1611], ["Si", 0.0, 0.3333, 0.1611], ["C", 1.0, 0.5, 0.1744], ["C", 0.1667, 0.8333, 0.1744], ["C", 0.0, 0.0, 0.1744], ["C", 0.1667, 0.3333, 0.1744], ["C", 0.3333, 0.6667, 0.1744], ["C", 0.3333, 0.1667, 0.1744], ["C", 0.5, 0.5, 0.1744], ["C", 0.6667, 0.8333, 0.1744], ["C", 0.5, 1.0, 0.1744], ["C", 0.6667, 0.3333, 0.1744], ["C", 0.8333, 0.6667, 0.1744], ["C", 0.8333, 0.1667, 0.1744], ["Si", 1.0, 0.5, 0.2148], ["Si", 0.1667, 0.8333, 0.2148], ["Si", 0.0, 0.0, 0.2148], ["Si", 0.1667, 0.3333, 0.2148], ["Si", 0.3333, 0.6667, 0.2148], ["Si", 0.3333, 0.1667, 0.2148], ["Si", 0.5, 0.5, 0.2148], ["Si", 0.6667, 0.8333, 0.2148], ["Si", 0.5, 1.0, 0.2148], ["Si", 0.6667, 0.3333, 0.2148], ["Si", 0.8333, 0.6667, 0.2148], ["Si", 0.8333, 0.1667, 0.2148], ["C", 0.1667, 0.6667, 0.2282], ["C", 0.3333, 0.0, 0.2282], ["C", 0.1667, 0.1667, 0.2282], ["C", 0.3333, 0.5, 0.2282], ["C", 0.5, 0.8333, 0.2282], ["C", 0.5, 0.3333, 0.2282], ["C", 0.6667, 0.6667, 0.2282], ["C", 0.8333, 0.0, 0.2282], ["C", 0.6667, 0.1667, 0.2282], ["C", 0.8333, 0.5, 0.2282], ["C", 0.0, 0.8333, 0.2282], ["C", 0.0, 0.3333, 0.2282], ["H", 0.1667, 0.6667, 0.251], ["H", 0.3333, 0.0, 0.251], ["H", 0.1667, 0.1667, 0.251], ["H", 0.3333, 0.5, 0.251], ["H", 0.5, 0.8333, 0.251], ["H", 0.5, 0.3333, 0.251], ["H", 0.6667, 0.6667, 0.251], ["H", 0.8333, 0.0, 0.251], ["H", 0.6667, 0.1667, 0.251], ["H", 0.8333, 0.5, 0.251], ["H", 0.0, 0.8333, 0.251], ["H", 0.0, 0.3333, 0.251], ["O", 0.4865, 0.8636, 0.6787], ["O", 0.7232, 0.1727, 0.721], ["O", 0.2234, 0.6756, 0.867], ["O", 0.7072, 0.8438, 0.9648], ["Al", 0.3726, 0.8185, 0.886], ["Al", 0.1705, 0.9273, 0.897], ["Al", 0.9072, 0.6846, 0.8233], ["O", 0.381, 0.1795, 0.7267], ["Zn", 0.0409, 0.894, 0.7783], ["Zn", 0.1871, 0.5163, 0.6426], ["Al", 0.3113, 0.0006, 0.747], ["Zn", 0.6356, 0.354, 0.8161], ["Al", 0.8756, 0.0438, 0.6437], ["Al", 0.6586, 0.9593, 0.8424], ["Al", 0.7179, 0.8043, 0.6939], ["O", 0.5766, 0.2435, 0.8503], ["O", 0.376, 0.5077, 0.8316], ["Al", 0.9137, 0.0322, 0.8877], ["O", 0.0193, 0.9498, 0.8784], ["Zn", 0.5745, 0.9686, 0.7173], ["Al", 0.4348, 0.0564, 0.8467], ["O", 0.0054, 0.4046, 0.6962], ["O", 0.5056, 0.002, 0.6186], ["Al", 0.3457, 0.1616, 0.6893], ["Al", 0.8628, 0.695, 0.7291], ["Zn", 0.1742, 0.0283, 0.6397], ["Zn", 0.4831, 0.6409, 0.7423], ["O", 0.2841, 0.8696, 0.7177], ["O", 0.1869, 0.3191, 0.9641], ["O", 0.4607, 0.7203, 0.8947], ["Zn", 0.352, 0.3753, 0.6455], ["O", 0.0489, 0.6422, 0.8175], ["O", 0.3893, 0.9799, 0.813], ["Al", 0.6847, 0.6721, 0.9499], ["O", 0.2248, 0.436, 0.9029], ["O", 0.4651, 0.3352, 0.6764], ["Zn", 0.0223, 0.6777, 0.9466], ["O", 0.6796, 0.548, 0.7279], ["O", 0.2265, 0.0651, 0.9224], ["O", 0.2138, 0.1809, 0.8322], ["Zn", 0.4967, 0.8384, 0.639], ["Al", 0.3221, 0.8611, 0.6813], ["Zn", 0.289, 0.5115, 0.9388], ["O", 0.258, 0.9827, 0.8622], ["Zn", 0.0153, 0.0633, 0.7032], ["Al", 0.8167, 0.4017, 0.642], ["O", 0.8205, 0.6783, 0.6199], ["Al", 0.467, 0.6512, 0.8055], ["O", 0.6991, 0.6866, 0.9126], ["O", 0.9818, 0.4869, 0.9636], ["O", 0.8863, 0.8479, 0.7107], ["O", 0.3863, 0.4535, 0.723], ["O", 0.1639, 0.6982, 0.6708], ["Al", 0.3253, 0.9969, 0.9453], ["O", 0.9961, 0.6439, 0.722], ["O", 0.187, 0.0604, 0.7599], ["O", 0.5754, 0.8381, 0.8142], ["O", 0.1666, 0.0874, 0.6778], ["O", 0.1889, 0.8219, 0.7666], ["Zn", 0.6331, 0.2397, 0.7471], ["Al", 0.8249, 0.3239, 0.9478], ["Al", 0.2648, 0.247, 0.7465], ["O", 0.1797, 0.3477, 0.6203], ["Zn", 0.5184, 0.9465, 0.7889], ["O", 0.522, 0.5326, 0.9642], ["O", 0.2644, 0.46, 0.6731], ["O", 0.6847, 0.3323, 0.9647], ["O", 0.311, 0.1477, 0.9673], ["O", 0.3814, 0.041, 0.6703], ["O", 0.9857, 0.4926, 0.621], ["O", 0.7606, 0.9652, 0.9143], ["O", 0.7374, 0.2542, 0.6647], ["Al", 0.0457, 0.5919, 0.8535], ["O", 0.9747, 0.1842, 0.8665], ["O", 0.0819, 0.3467, 0.8114], ["Al", 0.2423, 0.3326, 0.8148], ["O", 0.0031, 0.8761, 0.8194], ["O", 0.2064, 0.5619, 0.7354], ["O", 0.9403, 0.4028, 0.8566], ["O", 0.4782, 0.0136, 0.9646], ["O", 0.1588, 0.8533, 0.62], ["Al", 0.6452, 0.8034, 0.8963], ["Zn", 0.0051, 0.6995, 0.6397], ["Zn", 0.3195, 0.5432, 0.8693], ["O", 0.7805, 0.8674, 0.659], ["Zn", 0.8674, 0.7184, 0.8911], ["O", 0.3418, 0.1862, 0.6204], ["O", 0.0121, 0.1389, 0.9219], ["O", 0.9963, 0.0143, 0.6204], ["Zn", 0.5425, 0.1581, 0.6448], ["O", 0.3232, 0.6569, 0.9641], ["O", 0.837, 0.3156, 0.9112], ["Al", 0.5369, 0.481, 0.7008], ["O", 0.6165, 0.8145, 0.7231], ["O", 0.7621, 0.1318, 0.8281], ["O", 0.6175, 0.6294, 0.6766], ["Zn", 0.2391, 0.7785, 0.8045], ["O", 0.7314, 0.5648, 0.8124], ["O", 0.9023, 0.1221, 0.6783], ["Al", 0.6751, 0.6895, 0.6392], ["O", 0.1774, 0.8471, 0.9662], ["Al", 0.8561, 0.0282, 0.9463], ["Al", 0.941, 0.2607, 0.8361], ["Zn", 0.1851, 0.4715, 0.7748], ["O", 0.6406, 0.8118, 0.6169], ["O", 0.3241, 0.904, 0.912], ["O", 0.0368, 0.7554, 0.9109], ["Zn", 0.0218, 0.3212, 0.8988], ["O", 0.492, 0.0263, 0.755], ["O", 0.8741, 0.5493, 0.666], ["O", 0.0002, 0.0178, 0.9667], ["O", 0.6686, 0.3392, 0.6189], ["O", 0.6352, 0.3667, 0.775], ["Al", 0.194, 0.4221, 0.708], ["O", 0.3259, 0.6653, 0.7888], ["O", 0.8315, 0.1467, 0.6201], ["Zn", 0.7457, 0.3041, 0.8741], ["O", 0.5123, 0.9589, 0.8638], ["O", 0.8328, 0.1682, 0.9648], ["O", 0.2807, 0.3491, 0.7778], ["Al", 0.0092, 0.5678, 0.6897], ["O", 0.1253, 0.2461, 0.7249], ["O", 0.3303, 0.6771, 0.6195], ["O", 0.5201, 0.5248, 0.621], ["O", 0.8659, 0.7147, 0.7663], ["O", 0.7439, 0.8903, 0.865], ["O", 0.5552, 0.6129, 0.7781], ["Al", 0.1197, 0.0079, 0.8443], ["Al", 0.8408, 0.2354, 0.6916], ["Al", 0.1605, 0.1525, 0.945], ["O", 0.8347, 0.6679, 0.9655], ["Al", 0.1712, 0.7087, 0.7379], ["Al", 0.6875, 0.5593, 0.7742], ["O", 0.905, 0.6355, 0.8598]]}, "structure_after_r2scan": {"lattice_angstrom": [[9.228, 5.328, 0.0], [-9.228, 5.328, 0.0], [0.0, 0.0, 46.894]], "sites_fractional": [["Si", 0.9961, 0.497, 0.5845], ["Si", 0.1657, 0.8377, 0.5847], ["Si", 0.9974, 0.0025, 0.5847], ["Si", 0.1685, 0.3359, 0.5856], ["Si", 0.332, 0.6683, 0.5846], ["Si", 0.3343, 0.1714, 0.5853], ["Si", 0.5018, 0.5042, 0.5853], ["Si", 0.661, 0.8302, 0.5821], ["Si", 0.5, 0.0017, 0.5839], ["Si", 0.6649, 0.3343, 0.5838], ["Si", 0.8302, 0.6693, 0.5841], ["Si", 0.8311, 0.1613, 0.5855], ["C", 0.1632, 0.667, 0.5722], ["C", 0.3328, 0.003, 0.5716], ["C", 0.1659, 0.1679, 0.5717], ["C", 0.3343, 0.5023, 0.5715], ["C", 0.4967, 0.8342, 0.5702], ["C", 0.4995, 0.3362, 0.5715], ["C", 0.6655, 0.6662, 0.57], ["C", 0.8305, 0.9977, 0.5706], ["C", 0.6676, 0.1684, 0.5712], ["C", 0.8324, 0.502, 0.5714], ["C", 0.9984, 0.8354, 0.5715], ["C", 0.9984, 0.3317, 0.5721], ["Si", 0.1659, 0.6666, 0.5312], ["Si", 0.333, 0.0006, 0.5311], ["Si", 0.1666, 0.1669, 0.5312], ["Si", 0.3338, 0.5003, 0.5311], ["Si", 0.4991, 0.8333, 0.5304], ["Si", 0.4995, 0.3338, 0.531], ["Si", 0.6663, 0.6661, 0.5303], ["Si", 0.8331, 0.9998, 0.5306], ["Si", 0.6671, 0.1669, 0.5309], ["Si", 0.8333, 0.5005, 0.5308], ["Si", 0.9996, 0.8339, 0.5309], ["Si", 0.9997, 0.3328, 0.5313], ["C", 0.1667, 0.5, 0.5174], ["C", 0.3333, 0.8333, 0.5174], ["C", 0.1667, 1.0, 0.5174], ["C", 0.3333, 0.3333, 0.5174], ["C", 0.5, 0.6667, 0.5174], ["C", 0.5, 0.1667, 0.5174], ["C", 0.6667, 0.5, 0.5174], ["C", 0.8333, 0.8333, 0.5174], ["C", 0.6667, 1.0, 0.5174], ["C", 0.8333, 0.3333, 0.5174], ["C", 0.0, 0.6667, 0.5174], ["C", 0.0, 0.1667, 0.5174], ["Si", 0.1667, 0.5, 0.477], ["Si", 0.3333, 0.8333, 0.477], ["Si", 0.1667, 1.0, 0.477], ["Si", 0.3333, 0.3333, 0.477], ["Si", 0.5, 0.6667, 0.477], ["Si", 0.5, 0.1667, 0.477], ["Si", 0.6667, 0.5, 0.477], ["Si", 0.8333, 0.8333, 0.477], ["Si", 0.6667, 1.0, 0.477], ["Si", 0.8333, 0.3333, 0.477], ["Si", 0.0, 0.6667, 0.477], ["Si", 0.0, 0.1667, 0.477], ["C", 0.1667, 0.6667, 0.4636], ["C", 0.3333, 0.0, 0.4636], ["C", 0.1667, 0.1667, 0.4636], ["C", 0.3333, 0.5, 0.4636], ["C", 0.5, 0.8333, 0.4636], ["C", 0.5, 0.3333, 0.4636], ["C", 0.6667, 0.6667, 0.4636], ["C", 0.8333, 0.0, 0.4636], ["C", 0.6667, 0.1667, 0.4636], ["C", 0.8333, 0.5, 0.4636], ["C", 0.0, 0.8333, 0.4636], ["C", 0.0, 0.3333, 0.4636], ["Si", 0.1667, 0.6667, 0.4233], ["Si", 0.3333, 0.0, 0.4233], ["Si", 0.1667, 0.1667, 0.4233], ["Si", 0.3333, 0.5, 0.4233], ["Si", 0.5, 0.8333, 0.4233], ["Si", 0.5, 0.3333, 0.4233], ["Si", 0.6667, 0.6667, 0.4233], ["Si", 0.8333, 0.0, 0.4233], ["Si", 0.6667, 0.1667, 0.4233], ["Si", 0.8333, 0.5, 0.4233], ["Si", 0.0, 0.8333, 0.4233], ["Si", 0.0, 0.3333, 0.4233], ["C", 1.0, 0.5, 0.41], ["C", 0.1667, 0.8333, 0.41], ["C", 0.0, 0.0, 0.41], ["C", 0.1667, 0.3333, 0.41], ["C", 0.3333, 0.6667, 0.41], ["C", 0.3333, 0.1667, 0.41], ["C", 0.5, 0.5, 0.41], ["C", 0.6667, 0.8333, 0.41], ["C", 0.5, 1.0, 0.41], ["C", 0.6667, 0.3333, 0.41], ["C", 0.8333, 0.6667, 0.41], ["C", 0.8333, 0.1667, 0.41], ["Si", 1.0, 0.5, 0.3696], ["Si", 0.1667, 0.8333, 0.3696], ["Si", 0.0, 0.0, 0.3696], ["Si", 0.1667, 0.3333, 0.3696], ["Si", 0.3333, 0.6667, 0.3696], ["Si", 0.3333, 0.1667, 0.3696], ["Si", 0.5, 0.5, 0.3696], ["Si", 0.6667, 0.8333, 0.3696], ["Si", 0.5, 1.0, 0.3696], ["Si", 0.6667, 0.3333, 0.3696], ["Si", 0.8333, 0.6667, 0.3696], ["Si", 0.8333, 0.1667, 0.3696], ["C", 0.1667, 0.6667, 0.3562], ["C", 0.3333, 0.0, 0.3562], ["C", 0.1667, 0.1667, 0.3562], ["C", 0.3333, 0.5, 0.3562], ["C", 0.5, 0.8333, 0.3562], ["C", 0.5, 0.3333, 0.3562], ["C", 0.6667, 0.6667, 0.3562], ["C", 0.8333, 0.0, 0.3562], ["C", 0.6667, 0.1667, 0.3562], ["C", 0.8333, 0.5, 0.3562], ["C", 0.0, 0.8333, 0.3562], ["C", 0.0, 0.3333, 0.3562], ["H", 0.1667, 0.6667, 0.3333], ["H", 0.3333, 0.0, 0.3333], ["H", 0.1667, 0.1667, 0.3333], ["H", 0.3333, 0.5, 0.3333], ["H", 0.5, 0.8333, 0.3333], ["H", 0.5, 0.3333, 0.3333], ["H", 0.6667, 0.6667, 0.3333], ["H", 0.8333, 0.0, 0.3333], ["H", 0.6667, 0.1667, 0.3333], ["H", 0.8333, 0.5, 0.3333], ["H", 0.0, 0.8333, 0.3333], ["H", 0.0, 0.3333, 0.3333], ["Si", 0.9996, 0.4975, 0.9996], ["Si", 0.1705, 0.8356, 0.0011], ["Si", 0.0017, 0.0004, 0.0019], ["Si", 0.1722, 0.33, 0.999], ["Si", 0.3328, 0.6637, 0.9978], ["Si", 0.3323, 0.1637, 0.0013], ["Si", 0.5023, 0.5024, 0.999], ["Si", 0.671, 0.8341, 0.0002], ["Si", 0.497, 0.001, 0.9983], ["Si", 0.668, 0.3319, 0.9989], ["Si", 0.8358, 0.6654, 0.0011], ["Si", 0.8327, 0.1656, 0.0011], ["C", 0.1664, 0.6649, 0.0125], ["C", 0.3346, 0.9996, 0.0147], ["C", 0.1673, 0.1657, 0.0145], ["C", 0.3346, 0.4989, 0.0126], ["C", 0.5013, 0.8333, 0.0112], ["C", 0.5016, 0.3341, 0.012], ["C", 0.669, 0.6669, 0.0135], ["C", 0.8341, 0.0006, 0.0139], ["C", 0.6663, 0.1652, 0.013], ["C", 0.8344, 0.4985, 0.0134], ["C", 0.0013, 0.833, 0.0136], ["C", 0.0031, 0.3322, 0.0121], ["Si", 0.1665, 0.666, 0.0532], ["Si", 0.3337, 0.9998, 0.0541], ["Si", 0.1669, 0.1668, 0.0542], ["Si", 0.3335, 0.4997, 0.0531], ["Si", 0.5, 0.8333, 0.0527], ["Si", 0.5005, 0.3337, 0.0531], ["Si", 0.6666, 0.6665, 0.0537], ["Si", 0.833, 0.0002, 0.0541], ["Si", 0.666, 0.1661, 0.0534], ["Si", 0.8334, 0.4996, 0.0536], ["Si", 0.0003, 0.8333, 0.0539], ["Si", 0.001, 0.3335, 0.0533], ["C", 0.1667, 0.5, 0.067], ["C", 0.3333, 0.8333, 0.067], ["C", 0.1667, 1.0, 0.067], ["C", 0.3333, 0.3333, 0.067], ["C", 0.5, 0.6667, 0.067], ["C", 0.5, 0.1667, 0.067], ["C", 0.6667, 0.5, 0.067], ["C", 0.8333, 0.8333, 0.067], ["C", 0.6667, 1.0, 0.067], ["C", 0.8333, 0.3333, 0.067], ["C", 0.0, 0.6667, 0.067], ["C", 0.0, 0.1667, 0.067], ["Si", 0.1667, 0.5, 0.1074], ["Si", 0.3333, 0.8333, 0.1074], ["Si", 0.1667, 1.0, 0.1074], ["Si", 0.3333, 0.3333, 0.1074], ["Si", 0.5, 0.6667, 0.1074], ["Si", 0.5, 0.1667, 0.1074], ["Si", 0.6667, 0.5, 0.1074], ["Si", 0.8333, 0.8333, 0.1074], ["Si", 0.6667, 1.0, 0.1074], ["Si", 0.8333, 0.3333, 0.1074], ["Si", 0.0, 0.6667, 0.1074], ["Si", 0.0, 0.1667, 0.1074], ["C", 0.1667, 0.6667, 0.1208], ["C", 0.3333, 0.0, 0.1208], ["C", 0.1667, 0.1667, 0.1208], ["C", 0.3333, 0.5, 0.1208], ["C", 0.5, 0.8333, 0.1208], ["C", 0.5, 0.3333, 0.1208], ["C", 0.6667, 0.6667, 0.1208], ["C", 0.8333, 0.0, 0.1208], ["C", 0.6667, 0.1667, 0.1208], ["C", 0.8333, 0.5, 0.1208], ["C", 0.0, 0.8333, 0.1208], ["C", 0.0, 0.3333, 0.1208], ["Si", 0.1667, 0.6667, 0.1611], ["Si", 0.3333, 0.0, 0.1611], ["Si", 0.1667, 0.1667, 0.1611], ["Si", 0.3333, 0.5, 0.1611], ["Si", 0.5, 0.8333, 0.1611], ["Si", 0.5, 0.3333, 0.1611], ["Si", 0.6667, 0.6667, 0.1611], ["Si", 0.8333, 0.0, 0.1611], ["Si", 0.6667, 0.1667, 0.1611], ["Si", 0.8333, 0.5, 0.1611], ["Si", 0.0, 0.8333, 0.1611], ["Si", 0.0, 0.3333, 0.1611], ["C", 1.0, 0.5, 0.1744], ["C", 0.1667, 0.8333, 0.1744], ["C", 0.0, 0.0, 0.1744], ["C", 0.1667, 0.3333, 0.1744], ["C", 0.3333, 0.6667, 0.1744], ["C", 0.3333, 0.1667, 0.1744], ["C", 0.5, 0.5, 0.1744], ["C", 0.6667, 0.8333, 0.1744], ["C", 0.5, 1.0, 0.1744], ["C", 0.6667, 0.3333, 0.1744], ["C", 0.8333, 0.6667, 0.1744], ["C", 0.8333, 0.1667, 0.1744], ["Si", 1.0, 0.5, 0.2148], ["Si", 0.1667, 0.8333, 0.2148], ["Si", 0.0, 0.0, 0.2148], ["Si", 0.1667, 0.3333, 0.2148], ["Si", 0.3333, 0.6667, 0.2148], ["Si", 0.3333, 0.1667, 0.2148], ["Si", 0.5, 0.5, 0.2148], ["Si", 0.6667, 0.8333, 0.2148], ["Si", 0.5, 1.0, 0.2148], ["Si", 0.6667, 0.3333, 0.2148], ["Si", 0.8333, 0.6667, 0.2148], ["Si", 0.8333, 0.1667, 0.2148], ["C", 0.1667, 0.6667, 0.2282], ["C", 0.3333, 0.0, 0.2282], ["C", 0.1667, 0.1667, 0.2282], ["C", 0.3333, 0.5, 0.2282], ["C", 0.5, 0.8333, 0.2282], ["C", 0.5, 0.3333, 0.2282], ["C", 0.6667, 0.6667, 0.2282], ["C", 0.8333, 0.0, 0.2282], ["C", 0.6667, 0.1667, 0.2282], ["C", 0.8333, 0.5, 0.2282], ["C", 0.0, 0.8333, 0.2282], ["C", 0.0, 0.3333, 0.2282], ["H", 0.1667, 0.6667, 0.251], ["H", 0.3333, 0.0, 0.251], ["H", 0.1667, 0.1667, 0.251], ["H", 0.3333, 0.5, 0.251], ["H", 0.5, 0.8333, 0.251], ["H", 0.5, 0.3333, 0.251], ["H", 0.6667, 0.6667, 0.251], ["H", 0.8333, 0.0, 0.251], ["H", 0.6667, 0.1667, 0.251], ["H", 0.8333, 0.5, 0.251], ["H", 0.0, 0.8333, 0.251], ["H", 0.0, 0.3333, 0.251], ["O", 0.489, 0.8544, 0.6785], ["O", 0.7215, 0.1621, 0.7206], ["O", 0.2194, 0.6625, 0.8673], ["O", 0.7071, 0.8406, 0.9648], ["Al", 0.3682, 0.8065, 0.8864], ["Al", 0.1685, 0.9178, 0.8971], ["Al", 0.9066, 0.674, 0.8233], ["O", 0.3816, 0.1665, 0.727], ["Zn", 0.0399, 0.881, 0.7781], ["Zn", 0.1962, 0.5153, 0.643], ["Al", 0.312, 0.9872, 0.7474], ["Zn", 0.6363, 0.3422, 0.8162], ["Al", 0.8705, 0.0337, 0.6432], ["Al", 0.6548, 0.945, 0.8426], ["Al", 0.7165, 0.7905, 0.6939], ["O", 0.5756, 0.231, 0.8503], ["O", 0.3702, 0.4942, 0.8316], ["Al", 0.9122, 0.0234, 0.8878], ["O", 0.0174, 0.9406, 0.8783], ["Zn", 0.5762, 0.9565, 0.7175], ["Al", 0.4326, 0.0446, 0.8468], ["O", 0.0061, 0.3941, 0.6961], ["O", 0.5053, 0.0001, 0.6186], ["Al", 0.3452, 0.1492, 0.6896], ["Al", 0.8633, 0.6821, 0.7288], ["Zn", 0.1725, 0.0229, 0.6394], ["Zn", 0.4807, 0.6267, 0.7426], ["O", 0.2867, 0.8576, 0.7179], ["O", 0.1858, 0.3147, 0.9639], ["O", 0.4586, 0.7101, 0.8948], ["Zn", 0.3522, 0.3659, 0.645], ["O", 0.0488, 0.6326, 0.8173], ["O", 0.3898, 0.9691, 0.8129], ["Al", 0.684, 0.6683, 0.9502], ["O", 0.2238, 0.4273, 0.9032], ["O", 0.4651, 0.3222, 0.6764], ["Zn", 0.021, 0.6725, 0.9469], ["O", 0.6803, 0.5351, 0.7273], ["O", 0.2234, 0.0566, 0.9222], ["O", 0.2126, 0.168, 0.8323], ["Zn", 0.5019, 0.8384, 0.6385], ["Al", 0.3244, 0.8509, 0.6814], ["Zn", 0.288, 0.5054, 0.9392], ["O", 0.2548, 0.9692, 0.8621], ["Zn", 0.0122, 0.0513, 0.7027], ["Al", 0.8162, 0.3981, 0.642], ["O", 0.8205, 0.6728, 0.6196], ["Al", 0.4634, 0.6369, 0.8054], ["O", 0.6988, 0.6798, 0.9129], ["O", 0.9811, 0.4828, 0.9635], ["O", 0.885, 0.8349, 0.7105], ["O", 0.3866, 0.44, 0.7229], ["O", 0.1678, 0.6864, 0.6706], ["Al", 0.3237, 0.9913, 0.9454], ["O", 0.9993, 0.6345, 0.7218], ["O", 0.1869, 0.0469, 0.7598], ["O", 0.5713, 0.8228, 0.8145], ["O", 0.1663, 0.0759, 0.678], ["O", 0.1892, 0.8096, 0.7666], ["Zn", 0.6292, 0.2269, 0.7468], ["Al", 0.8245, 0.3202, 0.9478], ["Al", 0.2639, 0.2334, 0.7466], ["O", 0.1801, 0.3462, 0.6201], ["Zn", 0.5258, 0.9422, 0.7898], ["O", 0.5208, 0.5293, 0.9641], ["O", 0.2666, 0.4491, 0.6733], ["O", 0.6848, 0.3301, 0.9644], ["O", 0.3101, 0.1442, 0.9669], ["O", 0.3819, 0.0301, 0.6705], ["O", 0.9827, 0.4893, 0.6205], ["O", 0.7595, 0.9587, 0.9143], ["O", 0.7386, 0.2505, 0.6647], ["Al", 0.0424, 0.5794, 0.8533], ["O", 0.9678, 0.1747, 0.8666], ["O", 0.0767, 0.3298, 0.8109], ["Al", 0.2384, 0.3184, 0.8149], ["O", 0.0007, 0.8652, 0.8192], ["O", 0.2059, 0.5481, 0.7354], ["O", 0.931, 0.3902, 0.8546], ["O", 0.4779, 0.0107, 0.9643], ["O", 0.1586, 0.8487, 0.62], ["Al", 0.6436, 0.7956, 0.8968], ["Zn", 0.0065, 0.6921, 0.6392], ["Zn", 0.3182, 0.5319, 0.8695], ["O", 0.7785, 0.8578, 0.6592], ["Zn", 0.8646, 0.7076, 0.8911], ["O", 0.3407, 0.1827, 0.6205], ["O", 0.0112, 0.1314, 0.9215], ["O", 0.9941, 0.0088, 0.6203], ["Zn", 0.5424, 0.1551, 0.645], ["O", 0.323, 0.654, 0.9637], ["O", 0.8389, 0.3126, 0.9111], ["Al", 0.5369, 0.4689, 0.7005], ["O", 0.6145, 0.7999, 0.7229], ["O", 0.7569, 0.1138, 0.8266], ["O", 0.6179, 0.6168, 0.6762], ["Zn", 0.2405, 0.7669, 0.8046], ["O", 0.7316, 0.5519, 0.8124], ["O", 0.8995, 0.1122, 0.6779], ["Al", 0.6748, 0.6819, 0.639], ["O", 0.176, 0.8435, 0.9661], ["Al", 0.8551, 0.0237, 0.9464], ["Al", 0.9339, 0.2465, 0.8355], ["Zn", 0.1813, 0.4558, 0.7748], ["O", 0.6441, 0.8091, 0.6168], ["O", 0.3227, 0.8959, 0.9121], ["O", 0.0349, 0.7453, 0.9107], ["Zn", 0.0213, 0.3119, 0.8994], ["O", 0.4933, 0.0135, 0.7554], ["O", 0.8769, 0.5445, 0.6663], ["O", 0.9992, 0.0142, 0.9666], ["O", 0.6684, 0.3367, 0.6189], ["O", 0.635, 0.354, 0.775], ["Al", 0.1953, 0.4095, 0.708], ["O", 0.3229, 0.6506, 0.7885], ["O", 0.8296, 0.1402, 0.62], ["Zn", 0.7437, 0.2953, 0.8746], ["O", 0.5081, 0.9449, 0.8637], ["O", 0.832, 0.1644, 0.9645], ["O", 0.2784, 0.3347, 0.7779], ["Al", 0.0115, 0.5581, 0.6894], ["O", 0.1254, 0.2331, 0.7247], ["O", 0.3327, 0.6758, 0.6194], ["O", 0.5193, 0.5212, 0.6207], ["O", 0.8654, 0.7009, 0.766], ["O", 0.7417, 0.8793, 0.8652], ["O", 0.5541, 0.5994, 0.7783], ["Al", 0.1172, 0.9953, 0.8444], ["Al", 0.84, 0.227, 0.6913], ["Al", 0.1596, 0.1469, 0.945], ["O", 0.8345, 0.6649, 0.9655], ["Al", 0.173, 0.6966, 0.7381], ["Al", 0.6871, 0.5465, 0.7743], ["O", 0.9047, 0.6266, 0.8598]]}, "definitions": "The barrier for holes is the channel's valence edge less the insulator's, and that for electrons is the insulator's conduction edge less the channel's. By our own rule, the glass's valence edge passes over one filled level for every 20 anions, which in oxides usually puts it 0.2 to 0.7 eV under the highest, and with nitrogen can put it further. Its conduction edge passes over up to as many empty levels that are spread over fewer than ten atoms.", "run_times": ["r²SCAN and HSE06 on the channel's crystal (8 atoms): 8 s on 16 vCPUs (Intel Xeon).", "melt, quench and vibrations of the glass with PET-MAD, 6 runs (131 atoms): 1,614 to 3,721 s each on 4 vCPUs (AMD EPYC, Intel Xeon).", "r²SCAN relaxation of the glass in the DFT code, 6 runs (131 atoms): 210 to 598 s each on 16 vCPUs (AMD EPYC, Intel Xeon).", "levels of the glass in the DFT code, once with HSE06 and twice with dielectric-dependent PBE0, 6 runs (131 atoms): 362 to 764 s each on 16 vCPUs (AMD EPYC, Intel Xeon).", "melt and quench of the insulator on the channel with PET-MAD, 10 runs (302 atoms): 1,269 to 4,414 s each on 16 vCPUs (AMD EPYC).", "r²SCAN relaxation of the stack in the DFT code, 10 runs (398 atoms): 217 to 685 s each on 16 vCPUs (Intel Xeon)."]}